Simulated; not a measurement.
{"formula": "CrCo2Ru", "space_group": "P4/mmm", "property": "magnetic ground state among collinear orders", "method": {"name": "r²SCAN", "program": "dft", "known_error": "On metals of V to Ni other than oxides and halides in our tests, it told rightly whether a magnet has a net moment or is an antiferromagnet in 82 of 96, made strong magnets' net moments 14% too large on average, and gave moments to 13 of 22 that have no magnetic order. Its competing phases and elements may have used any of our builds. Put on one zero, their energies agreed within 0.13 meV per atom in nine of ten, but about one magnetic run in fifty ended in another state."}, "notes": ["The moments are spins alone, and a site's is that within a sphere whose radius is about 0.4 of its atom's shortest bond.", "Moments that are too large can reverse the polarisation's sign, as they do in iron.", "r²SCAN puts the magnetic metals Cr, Fe and Co too low in energy beside many of their compounds, so one that has been made can seem unstable, most of all where that element is among its competing phases.", "In our tests r²SCAN made most magnetic metals' net moments too large, a few by over half. A weak moment can be several times too large, and even a large one may not be real."], "caution": "Some of these results are doubtful; see the notes after them.", "structure": {"cell": {"a": 3.603, "c": 3.763}, "sites": [["Cr", "1a", 0, 0, 0], ["Co", "2e", 0, 0.5, 0.5], ["Ru", "1c", 0.5, 0.5, 0]], "relaxed_in": "r²SCAN", "starting_structure": "a calculated one from the Alexandria database"}, "values": {"magnetic_order": "ferrimagnetic", "kind_of_order_is_decided_in_this_method": true, "net_moment_μB_per_formula_unit": 1.58, "magnetisation_T": 0.38, "site_moments_μB": {"Cr": -2.8, "Co": 1.8, "Ru": 1.16}, "spin_polarisation_at_fermi_level_percent": -61, "list_of_orders": [{"order": "the ground state's order (spins opposed in all of the Cr–Ru pairs at 2.55 Å, none of the Co–Co pairs at 2.55 Å, all of the Co–Cr pairs at 2.61 Å and none of the Cr–Cr pairs at 3.77 Å)", "energy_meV_per_magnetic_atom": 0}, {"order": "spins opposed in all of the Cr–Ru pairs at 2.55 Å, all of the Co–Co pairs at 2.55 Å, half of the Co–Cr pairs at 2.61 Å and all of the Cr–Cr pairs at 3.77 Å (1.9 μB on Cr and 0.3 μB on Ru)", "energy_meV_per_magnetic_atom": 204}, {"order": "spins opposed in all of the Cr–Ru pairs at 2.55 Å, none of the Co–Co pairs at 2.55 Å, half of the Co–Cr pairs at 2.61 Å and all of the Cr–Cr pairs at 3.77 Å (0.5 μB on Ru)", "energy_meV_per_magnetic_atom": 210}]}, "ground_state": {"method": "r²SCAN", "program": "dft", "energy_above_hull_meV_per_atom": 97}, "notes_on_the_results": {"notes": ["By their coarse meshes of k-points, the list's energies can be several meV off.", "The polarisation is averaged over about 0.1 eV, and is negative since it favours the minority spin.", "Spins are parallel out to 2.55 Å, and opposed in all of the Co–Cr pairs at 2.60 Å and in none of the Co–Co pairs at 3.60 Å.", "This is the lowest state found from 13 collinear starts. The list's distances and energies, per Cr or Co atom, are from rougher runs with fewer k-points, on the structure relaxed from parallel spins. Some spins of a parallel start turned over by themselves, so there is no relaxed parallel state to compare with. One of the rougher runs did end with its spins parallel (1.0 μB on Cr and 0.1 μB on Ru), at +223 on the list's scale. The list leaves out further states, from +213 up.", "The ground state leaves out spin–orbit coupling, which is strong on Ru, and can change or remove the moments, and with them the order and any gap."]}}